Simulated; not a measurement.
{"formula": "La3Co4Ge4", "space_group": "I-43m", "property": "magnetocrystalline anisotropy and orbital moments", "method": {"name": "r²SCAN with spin–orbit coupling, by second variation with a local stand-in for r²SCAN's exchange–correlation kernel in the spins' response", "program": "dft", "known_error": "We haven't tested its orbital moments against measurements."}, "notes": ["Orbital moments are means over a site's atoms, within atomic spheres, in second variation, and positive where parallel to the atom's spin.", "The finest k-mesh has 125 points, with 222 empty bands and a smearing of 0.1 eV.", "The remaining notes are on the crystal's structure and ground state.", "r²SCAN puts the magnetic metals Cr, Fe and Co too low in energy beside many of their compounds, so one that has been made can seem unstable, most of all where that element is among its competing phases.", "r²SCAN can give a metal moments that are too large, or that the real one lacks, and can choose the wrong order."], "caution": "The crystal's structure or ground state is in some doubt; see the notes after the results.", "structure": {"cell": {"a": 7.443}, "sites": [["La", "6b", 0, 0.5, 0.5], ["Co", "8c", 0.1285, 0.1285, 0.1285], ["Ge", "8c", 0.3113, 0.3113, 0.3113]], "relaxed_in": "r²SCAN", "starting_structure": "a calculated one from the Alexandria database"}, "values": {"anisotropy_constant_MJ_per_m3": null, "orbital_moments_μB": {"spins along a": {"La": -0.004, "Co": 0.042}}}, "ground_state": {"method": "r²SCAN", "program": "dft", "energy_above_hull_meV_per_atom": 40, "magnetic_order": "antiferromagnetic"}, "notes_on_the_results": {"notes": ["In the calculated order, spins are parallel out to 2.71 Å, and opposed in all of the Co–Co pairs at 4.52 Å and in none at 5.85 Å. The real crystal's pattern can be another.", "Spin–orbit coupling is added to the collinear state by second variation. In r²SCAN the spin moments within atomic spheres are La ±0.04, Co ±1.11 μB.", "The crystal and its order are cubic, so to second order in the coupling no direction is favoured. The fourth-order constant that is left isn't calculated. In a metal it is usually some hundredths of a MJ/m³, but can be much more where an atom has a large orbital moment.", "The remaining notes are on the crystal's structure and ground state.", "Learned potentials relaxed some other structures of this formula and put them higher, and DFT didn't calculate them, so one may still be lower."]}, "run_times": {"this_property": ["r²SCAN single point with force-theorem magnetic anisotropy (22 atoms, 5×5×5 k-mesh, spin-polarised): 1.7 min on 16 vCPUs (AMD EPYC)."]}}